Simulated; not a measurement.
{"formula": "Cu2CdSiSe3S", "space_group": "Pmn2_1", "property": "random alloy", "of": {"alloy": "Cu2CdSi(Se1-xSx)4", "x": 0.25}, "method": {"name": "r²SCAN on a special quasirandom cell of 96 atoms, at 0 K and without the entropy of mixing; the gap is HSE06's without spin–orbit coupling, self-consistent on one k-point, plus what a dense mesh adds in the end members, and with degenerate band edges averaged", "program": "The DFT code, and icet 4.0 for the arrangement", "known_error": "In our tests on 80 compounds of Cu or Ag, HSE06 missed the measured gap by 0.35 eV on average, and was usually too narrow; in 15 alloys, mostly of tetrahedral semiconductors, its bowing was 0.2 eV off on average."}, "notes": ["The gap with spin–orbit coupling is HSE06's, less the 0.02 eV that the coupling takes from the end members' gaps in r²SCAN, in proportion.", "The distances are means over each shared site's 4 nearest atoms.", "S is spread evenly over 3 kinds of site, though real atoms may prefer one.", "The formation energy is relative to fcc Cu, hcp Cd, diamond Si, trigonal Se and orthorhombic S₈."], "structure": {"cell": {"a": 7.912, "b": 6.716, "c": 6.485}, "sites": [["Cu", "4b", 0.2517, 0.175, 0], ["Cd", "2a", 0, 0.6518, 0.0041], ["Si", "2a", 0, 0.3213, 0.5069], [{"Se": 0.75, "S": 0.25}, "2a", 0, 0.2922, 0.1589], [{"Se": 0.75, "S": 0.25}, "2a", 0, 0.646, 0.5986], [{"Se": 0.75, "S": 0.25}, "4b", 0.2267, 0.1579, 0.6348]], "relaxed_in": "r²SCAN", "starting_structure": "one between the relaxed Cu2CdSiSe4 and Cu2CdSiS4, both begun in the structure of Cu2CdSiSe4, which is a calculated one from the Materials Project"}, "values": {"band_gap_eV": 1.76, "band_gap_with_spin_orbit_eV": 1.74, "gap_type": "direct", "valence_top_at": "Γ", "conduction_bottom_at": "Γ", "bowing_at_this_x_eV": 0.02, "end_members_gaps_in_this_structure_eV": {"Cu2CdSiSe4": 1.57, "Cu2CdSiS4": 2.34}, "mixing_energy_meV_per_atom": 4.6, "interaction_parameter_eV_per_shared_site": 0.049, "formation_energy_eV_per_atom": -0.512, "density_g_per_cm3": 5.17, "volume_Å3_per_atom": 21.54, "volume_above_vegards_law_percent": -0.1, "mean_nearest_neighbour_distances_Å": {"Cu–Se": 2.42, "Cu–S": 2.29, "Cd–Se": 2.66, "Cd–S": 2.58, "Si–Se": 2.3, "Si–S": 2.16}}, "ground_state": {"method": "r²SCAN", "program": "dft", "energy_above_hull_meV_per_atom": 8}, "notes_on_the_results": {"notes": ["Among measured and predicted phases the hull is of Cu2CdSiSe4 (Pmn2_1), Cu5Si2S7 (C2), Cd4SiSe6 (Cc), Cu4Si (P2_13) and CdSe (P6_3mc), and lies 3 meV per atom below the end members in this structure, from which the mixing energy is taken.", "The structure is the supercell's average, in Cu2CdSiSe4's symmetry, and the atoms lie up to 0.22 Å from its sites. A learned potential took the relaxation's first steps, and DFT finished it.", "The Cu₅Si₂S₇ on the hull lies 8 meV per atom below a measured form, which is in space group Cc (COD 2107232)."]}, "run_times": {"this_property": ["r²SCAN single point, 3 runs (16 atoms): from 34 s (120 k-points) to 53 s (128 k-points) on 4 vCPUs (AMD EPYC), summing to 2.1 min.", "r²SCAN relaxation (16 atoms, 54 k-points, 5 steps): 16 s on 16 vCPUs (AMD EPYC).", "r²SCAN single point with band energies (16 atoms, 72 k-points, bands at 93 k-points): 30 s on 16 vCPUs (AMD EPYC).", "r²SCAN single point with band energies (16 atoms, 72 k-points, bands at 4 k-points): 37 s on 4 vCPUs (AMD EPYC).", "The learned potential PET-MAD, first guess at the structure, which DFT may not use (16 atoms): 21 s on 4 vCPUs (Intel Xeon).", "r²SCAN single point, 4 runs (16 atoms): from 32 s (36 k-points, spin-polarised) to 38 s (48 k-points) on 4 vCPUs, summing to 2.3 min.", "r²SCAN relaxation (16 atoms, 36 k-points, 5 steps): 26 s on 4 vCPUs (Intel Xeon).", "r²SCAN relaxation (96 atoms, 2×2×2 k-mesh, 4 steps): 4.7 min on 16 vCPUs (Intel Xeon).", "r²SCAN single point with band energies, 2 runs: 20 s (16 atoms, 36 k-points, bands at 72 k-points) and 37 s (96 atoms, 1 k-point, bands at 2 k-points) on 16 vCPUs (Intel Xeon).", "r²SCAN single point with band energies, 3 runs (16 atoms): from 13 s to 19 s (both of those: 6 k-points, bands at 2 k-points) on 4 vCPUs (Intel Xeon), summing to 51 s.", "The learned potential PET-MAD, relaxations of the shaken end members, with the choice of their supercell (96 atoms): 57 s on 4 vCPUs (AMD EPYC).", "HSE06 single point with band energies, 4 runs (16 atoms, bands at 2 k-points): from 24 s (6 k-points) to 87 s (54 k-points) on 16 vCPUs (Intel Xeon), summing to 3.5 min.", "icet and the learned potential PET-MAD, search for a special quasirandom structure, and its relaxation to start DFT from (96 atoms): 47 s on 4 vCPUs (AMD EPYC).", "r²SCAN+SOC single point with band energies, 2 runs (16 atoms, 6 k-points, bands at 2 k-points): 42 to 61 s each on 4 vCPUs (Intel Xeon).", "HSE06 single point with unfolded bands (96 atoms, 1 k-point, bands at 2 k-points): 30 min on 32 vCPUs (Intel Xeon).", "Together these used 19 vCPU-hours.", "Its runs, timed or not, include those on its pure end members."]}}